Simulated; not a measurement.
{"material": "amorphous SiO₂/largely crystalline HfO₂ with an oxide layer of 50% Al and 50% P", "family": "dipole layers between amorphous silica and largely crystalline hafnia", "design": {"dopant": "P", "codopant": "Al", "share": 50}, "added_cations_1e14_per_cm2": {"Al": 3.63, "P": 3.63}, "method": "Learned potentials made this structure. NEP89 quenched the two films, and PET-MAD relaxed them, and then, with every mass set to 25 u, melted the middle of the stack at 5000 K, held it at 3200 K for 4.5 ps, cooled it to 1400 K in 9 ps and then to 100 K, and relaxed it. r²SCAN at 500 eV (PAW, Γ point, dipole correction) then relaxed it for up to 12 steps, towards 0.12 eV/Å. Atoms tagged 0 stayed where the potentials put them, and those tagged 2 moved as one body. The undoped stacks' and crystalline oxides' values were calculated beforehand in the DFT code, with the same PAW files. A threshold shift is the vacuum step of a blank, which is the same stack with a layer of HfO₂, less this stack's. In trials with P alone, no chain of bonds joined the silica to the hafnia in 3 of 16 cells. The shift of such a cell is that of two separate faces with the oxide between them, and not of a bonded gate stack.", "check_against_measurements": "This method missed its check: for six elements, differences between mean shifts were 0.32 V off, where 0.25 was allowed and predicting no change gives 0.44. That supports a large change's direction, and not its size. The other quantities are unchecked. Measured with Al alone, in other stacks: +40 mV for each 10¹⁴/cm² (Suarez-Segovia et al., IEEE Electron Device Letters), and +0.12 V for 0.56 nm of its oxide (Zheng et al., IEEE Transactions on Electron Devices, 2022). No measured shift was compared for P.", "limits": "There is no silicon channel, gate metal or fixed charge, and the layer was put at the interface by hand. The potentials have no explicit long-range electrostatics. PET-MAD's energies favour large dipoles more than r²SCAN's do, so it probably exaggerates differences between layers. The slab's free faces can set its gap. The melt's height is fixed by an assumed volume for each oxide, which the added thickness mostly repeats.", "note": "This is one small glass. Its step scatters from glass to glass by 0.6 to 1.2 V, depending on the layer, so only the mean of many is a prediction. A state's shares are as the DFT code divides it among the atoms, and another division would give other shares.", "zero_of_the_shifts": "The blank only adds HfO₂ to HfO₂, which should shift nothing, yet its vacuum step lies 0.26 ± 0.05 V from that of the stack with no layer, for an unknown cause. So the zero of these shifts is unsure by about that much, and those from the blank were mostly more negative than the measured ones. This layer's mean shift is negative from the blank and positive from the stack with no layer, so the calculation doesn't show which way it moves a threshold.", "threshold_shift_of_all_cells_V": {"mean": -0.025, "standard_error": 0.11, "cells": 124, "mean_from_the_stack_with_no_layer": 0.246}, "r2SCAN": {"vacuum_step_hafnia_less_silica_eV": -3.482, "slab_gap_eV": 2.801, "highest_filled_state_shares": {"O": 0.95, "Si": 0.05, "Hf": 0.0, "P": 0.0, "Al": 0.0}, "lowest_empty_state_shares": {"O": 0.39, "Si": 0.0, "Hf": 0.61, "P": 0.0, "Al": 0.0}, "threshold_shift_V": 1.538, "largest_force_left_eV_per_angstrom": 0.057, "dopants": {"Al": {"effective_coordination_number": 3.79, "oxygen_bond_angstrom": 1.775, "share_of_its_oxygens_on_Si": 0.53, "share_of_its_oxygens_on_Hf": 0.4}, "P": {"effective_coordination_number": 3.95, "oxygen_bond_angstrom": 1.537, "share_of_its_oxygens_on_Si": 0.13, "share_of_its_oxygens_on_Hf": 0.6}}, "Si_O_Si_bridges": 43, "oxygens_on_one_Si": 11, "O_O_bonds": 0}, "structure_from_the_learned_potentials": {"cell_angstrom": [10.5, 10.5, 29.0], "elements": "O O O O O Si Si O Si Si Si Si O O O O O O Si O O O Si O Si Si O Si Si O O O O O O Si O O O O Si O O O O Si Si Si O O O Si Si Si O O O O O O O Si O O O Si O O Si Si O O Hf Hf O Hf Hf O Hf O O O O O Hf O O O O Hf O O Hf Hf Hf Hf Hf O Hf O O Hf Hf O O O O O O O O Hf O O Hf O Hf O O O O O Hf O O Hf O O O O O Hf O O O O Hf O Hf O O O Hf O O P O O O O Al O O Al P O O O P O O O P Al O O Al O", "tags": "111000101010110100111100010011000101110011101011010100111101110001110000212121122211121111122121111122212111222222222221211111122122211121121222111111111111111111111111", "positions_angstrom": [[7.848, 0.856, 9.719], [1.52, 8.396, 10.04], [0.049, 8.731, 12.4], [3.056, 2.138, 5.15], [9.836, 2.84, 7.443], [6.588, 8.017, 8.4], [0.115, 8.291, 10.844], [6.633, 6.939, 7.196], [2.95, 8.268, 9.287], [5.746, 5.693, 6.708], [8.384, 2.6, 12.849], [9.728, 3.36, 5.889], [10.492, 0.45, 14.434], [3.206, 2.159, 13.917], [7.892, 8.933, 8.245], [1.558, 2.404, 11.862], [4.562, 0.267, 6.318], [6.863, 2.815, 7.383], [7.401, 7.643, 13.947], [10.486, 4.081, 10.525], [5.997, 0.424, 11.234], [0.766, 5.518, 14.436], [1.737, 2.535, 5.984], [1.404, 1.349, 7.06], [3.181, 6.99, 6.563], [0.689, 5.455, 10.025], [0.522, 5.616, 8.392], [4.098, 9.515, 7.184], [4.907, 10.379, 12.251], [4.068, 8.133, 10.382], [2.936, 9.624, 8.336], [5.341, 8.984, 8.073], [10.031, 4.957, 6.014], [9.599, 1.977, 11.94], [1.696, 6.51, 6.162], [0.247, 2.538, 10.955], [6.465, 7.552, 9.968], [3.872, 3.44, 11.577], [3.284, 7.019, 8.198], [5.412, 4.876, 8.069], [3.075, 2.203, 12.29], [0.459, 1.695, 9.585], [8.828, 4.015, 13.48], [1.871, 3.975, 6.752], [7.218, 2.7, 11.702], [6.883, 3.196, 5.788], [3.503, 5.046, 11.562], [2.318, 5.85, 14.361], [3.531, 8.483, 6.062], [2.977, 5.228, 13.083], [0.426, 2.668, 5.028], [5.399, 7.537, 11.281], [5.512, 3.273, 8.183], [0.095, 1.511, 8.016], [9.553, 9.296, 10.141], [4.984, 8.805, 12.388], [10.349, 6.67, 10.723], [4.793, 5.982, 11.417], [6.562, 4.777, 5.659], [3.555, 0.695, 11.884], [5.996, 0.388, 16.235], [8.653, 10.092, 9.066], [9.449, 0.382, 7.918], [4.343, 6.039, 5.983], [8.344, 2.953, 5.181], [6.724, 1.682, 10.54], [5.723, 2.583, 9.623], [6.73, 7.257, 12.564], [0.892, 5.282, 6.854], [4.426, 1.811, 5.941], [4.299, 2.592, 7.364], [5.72, 2.302, 5.093], [7.33, 1.818, 23.542], [0.451, 3.015, 19.889], [2.077, 0.674, 23.961], [0.337, 7.834, 19.805], [3.83, 1.824, 23.541], [5.656, 9.656, 20.217], [9.076, 10.434, 18.622], [2.074, 5.928, 23.969], [0.327, 3.078, 21.963], [9.077, 8.367, 23.91], [5.525, 7.085, 20.036], [1.382, 4.176, 16.923], [5.815, 0.257, 18.317], [5.582, 0.674, 23.964], [2.576, 7.494, 14.296], [8.896, 6.852, 19.846], [2.075, 9.493, 20.313], [7.059, 3.036, 19.818], [0.037, 1.118, 19.426], [0.325, 5.603, 22.154], [3.825, 7.078, 23.539], [1.876, 0.164, 18.672], [9.078, 9.735, 22.432], [3.816, 3.407, 19.753], [7.219, 8.044, 19.86], [0.294, 6.174, 18.401], [8.795, 5.385, 18.413], [9.112, 4.082, 20.252], [9.075, 5.926, 23.972], [0.327, 1.82, 23.542], [5.579, 9.739, 22.436], [5.54, 4.253, 20.407], [5.577, 5.93, 23.968], [2.389, 7.116, 19.414], [7.629, 1.274, 19.009], [5.367, 0.384, 13.806], [7.33, 0.352, 22.144], [5.577, 3.116, 23.916], [9.078, 3.112, 23.924], [2.076, 9.741, 22.433], [2.074, 8.369, 23.905], [0.326, 8.329, 21.952], [7.328, 7.075, 23.541], [0.326, 0.356, 22.146], [9.077, 4.485, 22.449], [7.337, 3.075, 21.963], [5.574, 8.37, 23.911], [4.343, 2.63, 16.338], [3.828, 8.33, 21.953], [2.348, 2.007, 19.294], [2.192, 6.017, 17.685], [5.01, 7.513, 17.42], [3.719, 4.687, 18.166], [4.037, 1.025, 15.266], [1.98, 4.293, 20.315], [7.332, 8.324, 21.954], [3.826, 5.602, 22.156], [5.242, 2.01, 19.211], [3.831, 0.356, 22.148], [5.577, 4.49, 22.446], [2.079, 3.115, 23.916], [9.468, 4.826, 16.203], [7.304, 4.147, 18.294], [8.782, 6.865, 14.24], [0.326, 7.077, 23.538], [3.826, 10.025, 18.35], [4.018, 8.309, 19.778], [9.076, 0.669, 23.962], [9.073, 9.342, 20.331], [7.329, 5.602, 22.155], [2.074, 4.488, 22.445], [3.829, 3.078, 21.959], [3.134, 5.424, 15.729], [10.473, 3.749, 16.671], [2.265, 5.384, 10.525], [0.31, 9.201, 18.372], [10.397, 2.579, 15.642], [8.017, 9.275, 14.155], [9.545, 5.321, 14.322], [7.422, 6.753, 17.605], [1.315, 0.833, 16.68], [6.985, 0.271, 14.662], [2.056, 8.48, 15.373], [7.352, 9.34, 18.273], [7.899, 1.588, 14.03], [9.912, 3.364, 18.049], [6.122, 6.794, 16.694], [0.551, 8.641, 15.178], [2.901, 9.754, 15.282], [5.793, 5.344, 16.292], [0.036, 0.981, 15.84], [9.944, 9.261, 13.905], [9.323, 0.517, 16.636], [6.465, 7.54, 15.35], [4.357, 4.347, 16.501], [2.225, 7.814, 16.75]]}, "structure_after_r2SCAN": {"cell_angstrom": [10.5, 10.5, 29.0], "elements": "O O O O O Si Si O Si Si Si Si O O O O O O Si O O O Si O Si Si O Si Si O O O O O O Si O O O O Si O O O O Si Si Si O O O Si Si Si O O O O O O O Si O O O Si O O Si Si O O Hf Hf O Hf Hf O Hf O O O O O Hf O O O O Hf O O Hf Hf Hf Hf Hf O Hf O O Hf Hf O O O O O O O O Hf O O Hf O Hf O O O O O Hf O O Hf O O O O O Hf O O O O Hf O Hf O O O Hf O O P O O O O Al O O Al P O O O P O O O P Al O O Al O", "tags": "111000101010110100111100010011000101110011101011010100111101110001110000212121122211121111122121111122212111222222222221211111122122211121121222111111111111111111111111", "positions_angstrom": [[7.839, 0.835, 9.722], [1.488, 8.326, 9.985], [0.038, 8.611, 12.332], [3.056, 2.138, 5.15], [9.836, 2.84, 7.443], [6.588, 8.017, 8.4], [0.084, 8.234, 10.77], [6.633, 6.939, 7.196], [2.929, 8.258, 9.256], [5.746, 5.693, 6.708], [8.244, 2.583, 12.764], [9.728, 3.36, 5.889], [10.343, 0.316, 14.137], [3.17, 2.135, 13.759], [7.892, 8.933, 8.245], [1.444, 2.361, 11.871], [4.562, 0.267, 6.318], [6.863, 2.815, 7.383], [7.284, 7.628, 13.804], [10.408, 4.061, 10.51], [5.855, 0.279, 11.016], [0.636, 5.464, 14.166], [1.737, 2.535, 5.984], [1.404, 1.349, 7.06], [3.181, 6.99, 6.563], [0.622, 5.418, 9.993], [0.522, 5.616, 8.392], [4.098, 9.515, 7.184], [4.801, 10.284, 12.092], [4.027, 8.152, 10.381], [2.936, 9.624, 8.336], [5.341, 8.984, 8.073], [10.031, 4.957, 6.014], [9.473, 1.985, 11.875], [1.696, 6.51, 6.162], [0.16, 2.521, 10.927], [6.436, 7.523, 9.946], [3.778, 3.342, 11.382], [3.284, 7.019, 8.198], [5.412, 4.876, 8.069], [2.989, 2.128, 12.137], [0.452, 1.675, 9.585], [8.617, 4.054, 13.303], [1.871, 3.975, 6.752], [7.02, 2.557, 11.702], [6.883, 3.196, 5.788], [3.456, 4.955, 11.412], [2.191, 5.781, 14.122], [3.531, 8.483, 6.062], [2.958, 5.108, 12.948], [0.426, 2.668, 5.028], [5.346, 7.466, 11.219], [5.512, 3.273, 8.183], [0.095, 1.511, 8.016], [9.55, 9.293, 10.122], [4.97, 8.729, 12.386], [10.272, 6.626, 10.678], [4.73, 5.908, 11.282], [6.562, 4.777, 5.659], [3.429, 0.594, 11.76], [5.865, 0.305, 16.008], [8.65, 10.09, 9.049], [9.449, 0.382, 7.918], [4.343, 6.039, 5.983], [8.344, 2.953, 5.181], [6.628, 1.586, 10.469], [5.673, 2.545, 9.595], [6.65, 7.117, 12.459], [0.892, 5.282, 6.854], [4.426, 1.811, 5.941], [4.299, 2.592, 7.364], [5.72, 2.302, 5.093], [7.114, 1.631, 23.166], [0.258, 2.826, 19.517], [1.861, 0.487, 23.586], [0.136, 7.696, 19.447], [3.613, 1.637, 23.166], [5.457, 9.462, 19.866], [8.876, 10.277, 18.258], [1.858, 5.741, 23.594], [0.111, 2.89, 21.587], [8.861, 8.18, 23.535], [5.332, 6.909, 19.744], [1.212, 4.016, 16.634], [5.632, 0.108, 18.037], [5.366, 0.487, 23.589], [2.438, 7.425, 14.074], [8.708, 6.671, 19.556], [1.843, 9.313, 19.942], [6.855, 2.889, 19.446], [-0.165, 0.941, 19.094], [0.108, 5.416, 21.779], [3.609, 6.891, 23.163], [1.676, 0.0, 18.31], [8.862, 9.548, 22.057], [3.615, 3.235, 19.394], [7.029, 7.854, 19.48], [0.08, 6.06, 18.053], [8.615, 5.221, 18.109], [8.9, 3.914, 19.893], [8.859, 5.739, 23.596], [0.11, 1.634, 23.166], [5.362, 9.552, 22.061], [5.332, 4.096, 20.043], [5.361, 5.743, 23.593], [2.184, 6.932, 19.141], [7.439, 1.112, 18.711], [5.288, 0.394, 13.602], [7.114, 0.166, 21.768], [5.36, 2.929, 23.541], [8.862, 2.925, 23.549], [1.86, 9.554, 22.057], [1.858, 8.182, 23.529], [0.11, 8.142, 21.576], [7.112, 6.888, 23.166], [0.11, 0.169, 21.771], [8.861, 4.298, 22.074], [7.12, 2.888, 21.587], [5.357, 8.183, 23.535], [4.191, 2.531, 16.186], [3.612, 8.143, 21.577], [2.136, 1.838, 18.964], [1.987, 5.869, 17.402], [4.833, 7.478, 17.228], [3.542, 4.596, 17.893], [3.931, 0.944, 15.063], [1.766, 4.127, 19.947], [7.116, 8.137, 21.579], [3.61, 5.415, 21.78], [5.05, 1.847, 18.923], [3.614, 0.169, 21.773], [5.361, 4.303, 22.071], [1.863, 2.928, 23.541], [9.321, 4.747, 15.915], [7.114, 3.994, 17.919], [8.716, 6.929, 14.116], [0.109, 6.89, 23.163], [3.631, 9.912, 18.025], [3.843, 8.111, 19.36], [8.86, 0.482, 23.587], [8.872, 9.169, 19.966], [7.113, 5.415, 21.78], [1.858, 4.301, 22.07], [3.613, 2.891, 21.584], [2.953, 5.341, 15.513], [10.299, 3.632, 16.34], [2.196, 5.343, 10.455], [0.096, 9.047, 18.001], [10.225, 2.492, 15.285], [7.869, 9.248, 13.971], [9.412, 5.339, 14.081], [7.196, 6.636, 17.427], [1.108, 0.762, 16.381], [6.878, 0.254, 14.472], [1.94, 8.399, 15.173], [7.171, 9.192, 17.923], [7.822, 1.599, 13.99], [9.714, 3.206, 17.699], [5.928, 6.735, 16.483], [0.43, 8.562, 15.057], [2.781, 9.672, 15.076], [5.578, 5.317, 16.035], [-0.152, 0.898, 15.514], [9.801, 9.093, 13.77], [9.127, 0.448, 16.312], [6.337, 7.518, 15.2], [4.188, 4.252, 16.243], [2.14, 7.715, 16.544]]}, "run_times": ["melt and quench of 2 cells with the learned potential PET-MAD, 64 runs (168 atoms): 2,604 to 7,128 s each on 4 vCPUs (AMD EPYC, Intel Xeon).", "r²SCAN relaxation, 127 runs (168 atoms): 114 to 1,436 s each on 16 vCPUs (AMD EPYC, Intel Xeon).", "HSE06 single point, 4 runs (168 atoms): 409 to 771 s each on 16 vCPUs (AMD EPYC, Intel Xeon)."]}